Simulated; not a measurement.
{"formula": "CaVF6", "space_group": "P-1", "property": "band gap and magnetic moments under pressure", "method": {"name": "r²SCAN+U (U = 1 eV on V), from cells of slightly less and more volume with the shape and atoms relaxed, at 0 K", "program": "dft", "known_error": "In our tests of r²SCAN on nine mostly stiff crystals without moments, the gap's dE/d ln V was on average 1.0 eV from the measured one and its dE/dP 7 meV per GPa, though a soft crystal's error per GPa can be many times that, and those tests say nothing of a magnet's slopes."}, "notes": ["The remaining notes are on the crystal's structure and ground state.", "The crystal's structure is within 0.1 Å of space group R-3.", "In our tests on five chlorides and bromides, the gap in r²SCAN with a U was up to 1.5 eV too narrow. We have tested no fluoride, whose gap may be several eV too narrow.", "r²SCAN+U can choose the wrong magnetic order, or give one to a crystal that really has none.", "A U can give moments to a compound with one d electron that really has none, as it does the metal SrVO₃, and VO₂, whose ions really pair.", "With a U, an order of the d orbitals can distort a crystal far more than it really does."], "caution": "Some of these results are doubtful; see the notes after them.", "structure": {"cell": {"a": 5.362, "b": 5.362, "c": 5.699, "alpha": 62.45, "beta": 62.12, "gamma": 60.53}, "sites": [["Ca", "1a", 0, 0, 0], ["V", "1h", 0.5, 0.5, 0.5], ["F", "2i", 0.1621, 0.7211, 0.7267], ["F", "2i", 0.2832, 0.6158, 0.2721], ["F", "2i", 0.3909, 0.167, 0.7203]], "relaxed_in": "r²SCAN+U (U = 1 eV on V)", "starting_structure": "a calculated one from the Open Quantum Materials Database"}, "values": {"gap_slope_with_pressure_meV_per_GPa": 2.9, "gap_slope_with_log_volume_eV": -0.01, "least_direct_gap_slope_with_log_volume_eV": -0.5, "log_moment_slope_with_log_volume": -0.01, "hydrostatic_bulk_modulus_GPa": 4.8}, "ground_state": {"method": "r²SCAN+U", "program": "dft", "energy_above_hull_meV_per_atom": 0, "band_gap_eV": 1.4, "magnetic_order": "ferromagnetic", "kind_of_order_is_decided_in_this_method": false}, "notes_on_the_results": {"notes": ["With 2% less and more volume (steps of 0.02 in ln V), and the shape and atoms relaxed, in the same magnetic order, the pressure changes by +0.10 and −0.09 GPa, which is a bulk modulus of 4.8 GPa. Each 1% of volume changes a by 0.53%, b by 0.61% and c by 0.05%, and the angles too.", "The r²SCAN+U gap changes by 0 meV when squeezed and by 0 meV when stretched, so dE/d ln V is −0.01 eV and dE/dP is 2.9 meV per GPa.", "The least direct gap changes by +10 meV when squeezed and by −10 meV when stretched, so its dE/d ln V is −0.50 eV and its dE/dP is 104.8 meV per GPa.", "The integral of the spin density's size, which is 0.14 μB per atom, changes by +0.01% when squeezed and by −0.02% when stretched, so d ln m/d ln V is −0.01. The net moment doesn't change.", "A slope of under 1 eV in the volume is within the method's error, so even its sign is unsure.", "The remaining notes are on the crystal's structure and ground state.", "The crystal's relaxation moved far from the starting structure.", "The crystal's relaxation began in space group Fm-3m with 8 atoms in the primitive cell, and didn't keep that symmetry.", "The magnetic order is undecided, since the lowest states are too close to rank with confidence.", "The gap depends on the order: in r²SCAN+U and on the same k-points, another state, with opposed spins and no net moment, has a gap that is 0.07 eV wider."]}, "run_times": {"this_property": ["r²SCAN+U relaxation in a fixed cell, 9 runs (8 atoms, 7×7×7 k-mesh, spin-polarised): from 20 s (1 step) to 2.0 min (7 steps) on 16 vCPUs (AMD EPYC), summing to 7.2 min.", "r²SCAN+U single point with band energies, 3 runs (8 atoms, 7×7×7 k-mesh, spin-polarised): from 15 s (bands at 127 k-points) to 21 s (bands at 133 k-points) on 16 vCPUs (AMD EPYC), summing to 56 s.", "Together these used 2.2 vCPU-hours."]}}